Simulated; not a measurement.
{"fragment": "SiHCl2", "formula": "SiHCl2", "covered_by": "N(CH3)2*, 5 in the cell, or 3.7 a nm²", "face": "Mo₃Si(110)", "about": "Part of a network of reactions for the thermal atomic layer deposition of Mo3Si on itself. The slab was cut from the crystal at rev-vdW-DF2's lattice (a = 4.891 Å), and is 6.7 Å thick, with its lowest 44% of atoms held and Si outermost. In rev-vdW-DF2 it had the lowest surface energy of 15 endings of 5 low-index faces that aren't polar, each in its smallest cell, at chemical potentials midway between those of the film's equilibria with its two neighbouring solids. In rev-vdW-DF2's tests of this slab with Cl, CO and an adatom, a finer k-mesh than the energies' moved an energy of adsorption by up to 0.008 eV (0.5%), a wider cell (where the site was the same) by 0.005 eV (0.3%), and more held layers by 0.05 eV (3.1%), where the percentages are of those energies' mean size.", "method": "Plane-wave PAW DFT in our DFT code. rev-vdW-DF2 made the structures and vibrations, from starts that learned potentials proposed, and r²SCAN+rVV10, optB88-vdW and RPBE are single points on those structures. optB88-vdW is close kin to rev-vdW-DF2, so their agreement shows little. RPBE has no dispersion, so it binds large fragments too weakly, to the slab and to each other. A star marks what is adsorbed. Energies are electronic, with no zero-point energy unless they say so. PET-MAD ran with D3 dispersion. The slab is Mo48Si24, with its lowest 32 atoms held, in a cell of 1.35 nm² by 22.5 Å, with a dipole correction. Its k-mesh is 2×2 shifted for structures and 3×3 shifted for energies, which are extrapolated from a Gaussian smearing of 0.2 eV. Each energy had a search for lower electronic states. rev-vdW-DF2's also tested for a magnet, and the other methods have spin only where it found one. In a bond or a structure the slab's atoms are marked (s) and the layer's (l), and z is from the slab's highest atom under the layer alone. Atoms count as bonded within 1.22 times the sum of their covalent radii plus 0.1 Å, and hollows of different stacking aren't told apart. Wavenumbers are with the slab held still, so by the reduced mass the stretch of a bond to one of its atoms is too low, by up to about half where that atom is much the lighter. The layer is held still too, so the stretch of a heavy atom's bond to one of its light atoms can be several times too low. The layer's copies are spectators, and whatever the equation names is added to them. Every structure has that same count, which stay whole on the slab but are arranged anew, and its energy is taken against the layer alone, as its own search arranged it, which needn't be the lowest way. What is added can squeeze the spectators into the rest of a small cell, which can cost more than on a wide face at this coverage. Only a metal atom that is added, bare or in a complex, may bond to spectators, and not if one of its ligands is their like. Any other bond to one counts as another species, and so as another step. Whether such a layer would form, or last at a process's temperature, isn't tested here.", "the_layer_alone_in_rev-vdW-DF2": {"copies_by_their_bonds": {"N to 1 Mo and 1 Si": 3, "N to 1 Si": 2}}, "known_errors": ["Against 9 binding energies of H, O and small molecules on Ru, Rh and Ir, derived from measurements, the mean absolute error was 0.33 eV (29% of the mean size) in rev-vdW-DF2, 0.49 (43%) in r²SCAN+rVV10, 0.33 (29%) in optB88-vdW and 0.29 (25%) in RPBE. In rev-vdW-DF2, all of them were too strong. RPBE's error is mostly that of NH₃ and two alkanes, which it binds too weakly or not at all. In rev-vdW-DF2, 7 differences between them of over 0.2 eV (0.61 on average) were 25% off, and 100% had the right sign. So rev-vdW-DF2 missed our pass mark (0.2 eV and 25%, with differences under 50% off and 85% right in sign). Trends between faces are barely tested. No measured case had a halogen, a precursor or a large ligand, or was on Mo or a compound.", "That check is of clean faces. Among spectators only two values were checked, water's binding among O on Ru and CO's barrier to burning among O on Rh (with 0.44 of a layer, against the measured 0.5), and the mean absolute error was 0.18 eV (20% of the mean size) in rev-vdW-DF2, 0.33 (37%) in r²SCAN+rVV10, 0.18 (21%) in optB88-vdW and 0.27 (30%) in RPBE. These are too few for a pass.", "A lower arrangement may exist. A fragment that is no step's reactant has seldom had such a start.", "Of 161 random states and tops on covered faces, a search twice as long from another seed found one lower by over 0.1 eV for 29 (18%), by 1.12 eV at most, and only a higher one for 25. It found one for 1 of the 2 that had none.", "In 14 random cases with no spin in the narrower cells, VASP's r²SCAN+rVV10 gave the saddles' heights over their two ends within 0.008 eV of this program's on average (1.0% of their mean size), and 0.04 eV at worst."], "search": "The learned potential PET-MAD relaxed 64 starts, and then 64 changes to the lowest. Some were set aside, as it broke up (9 starts); a spectator rose out of contact with the slab (1 start); it bonded to a spectator (1 start). Another learned potential relaxed the lowest again. DFT relaxed 3 of the proposed structures.", "reaction": "2 HCl(g) + SiH4(g) → SiHCl2* + 2.5 H2(g)", "its_energy_eV": {"covered": {"rev-vdW-DF2": -2.54, "r²SCAN+rVV10": -2.69, "optB88-vdW": -2.61, "RPBE": -1.16, "range": "1.53 eV, 68% of their mean size (0.15 eV without RPBE)", "signs": "agree"}, "clean": {"rev-vdW-DF2": -2.85, "r²SCAN+rVV10": -2.9, "optB88-vdW": -2.84, "RPBE": -2.02}}, "rise_from_the_clean_face_eV": {"rev-vdW-DF2": 0.32, "r²SCAN+rVV10": 0.21, "optB88-vdW": 0.23, "RPBE": 0.86, "range": "0.65 eV, 160% of their mean size (0.11 eV without RPBE)", "signs": "agree"}, "in_rev-vdW-DF2": {"bonded": "Si to 2 Mo and 2 Si; H to 1 Mo", "bonded_on_the_clean_face": "Si to 2 Mo and 2 Si; H to 1 Mo", "bonds_to_the_slab_Å": {"Si2–Mo(s)": [2.49, 2.72], "Si2–Si(s)": [2.72, 2.75], "H3–Mo(s)": [1.84]}, "own_bonds_Å": {"Cl1–Si2": 2.16, "Si2–H3": 1.69, "Si2–Cl4": 2.16}, "bader_charge_e": -0.59, "bader_charges_e": {"Cl1": -0.73, "Si2": 1.42, "H3": -0.55, "Cl4": -0.73}, "work_function_eV": {"the_layer_alone": 3.42, "with_it": 4.11}, "wavenumbers_cm-1": "75 89 103 136 140 218 254 400 444 649 1186 1481", "to_the_nearest_spectators_Å": ["H3–H(l) 2.37", "Cl1–H(l) 2.72", "Si2–H(l) 2.83"], "structure_Å": "Cl1 0.00 0.00 2.93; Si2 0.18 -1.55 1.44; H3 -1.50 -1.55 1.20; Cl4 0.20 -3.16 2.87; Mo(s) -1.58 -1.64 -0.64; Mo(s) 1.46 -1.42 -0.70; Si(s) 0.04 -3.64 -0.30; Si(s) -0.08 0.60 -0.26; H(l) -3.41 -2.88 1.71; H(l) -0.62 2.55 2.22; H(l) 2.45 -1.45 3.11"}, "run_times": ["a search for a fragment's layers with the learned potential PET-MAD (162 atoms): 3,865 s on 16 vCPUs (AMD EPYC).", "anneals by molecular dynamics, and relaxations with a learned potential, and not DFT (117 atoms): 123 s on one shared H100.", "relaxations with a learned potential, and not DFT, 2 runs (117 to 121 atoms): 2 s each on one shared H100.", "rev-vdW-DF2 relaxation of a slab in our DFT code, 8 runs (117 to 121 atoms): 153 to 450 s each on 16 vCPUs (AMD EPYC, Intel Xeon).", "rev-vdW-DF2 single point on a slab in our DFT code, with a search for lower electronic states, 4 runs (117 to 121 atoms): 31 to 382 s each on 16 vCPUs (AMD EPYC).", "a search for a fragment's poses with the learned potential PET-MAD (76 atoms): 436 s on 16 vCPUs (AMD EPYC).", "a search for a fragment's poses among spectators with the learned potential PET-MAD (121 atoms): 1,002 s on 16 vCPUs (AMD EPYC).", "r²SCAN+rVV10 single point on a slab in our DFT code, with a search for lower electronic states, 2 runs (117 to 121 atoms): 338 to 651 s each on 16 vCPUs (Intel Xeon).", "optB88-vdW single point on a slab in our DFT code, with a search for lower electronic states, 2 runs (117 to 121 atoms): 46 to 50 s each on 16 vCPUs (AMD EPYC).", "RPBE single point on a slab in our DFT code, with a search for lower electronic states, 2 runs (117 to 121 atoms): 46 to 68 s each on 16 vCPUs (AMD EPYC, Intel Xeon).", "rev-vdW-DF2 force constants of an adsorbate by finite differences in our DFT code (121 atoms): 386 s on 16 vCPUs (AMD EPYC)."]}